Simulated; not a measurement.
{"formula": "Sr2BiO4", "space_group": "Pbam", "property": "vacancy", "of": {"defect": "Sr vacancy", "charge": 0}, "method": {"name": "r²SCAN supercell, relaxed in a fixed cell", "program": "dft", "known_error": "In 25 pure metals the vacancy's energy was 0.3 eV from the measured one on average and up to 1.1 eV off; no alloy or metallic compound was checked, and of magnetic compounds only two oxides, whose O vacancies were 0.3 and 0.9 eV too high."}, "notes": ["The values leave out spin–orbit coupling."], "caution": "The crystal's structure or ground state is in some doubt; see the notes after the results.", "values": {"formation_energy_with_its_atom_put_in_its_element_eV": null, "element_as": null, "change_of_net_moment_muB": null}, "structure": {"cell": {"a": 6.163, "b": 10.285, "c": 3.577}, "sites": [["Sr", "4g", 0.0716, 0.3183, 0], ["Bi", "2b", 0, 0, 0.5], ["O", "4g", 0.2233, 0.0477, 0], ["O", "4h", 0.1393, 0.8024, 0.5]], "relaxed_in": "r²SCAN", "starting_structure": "a calculated one from the Alexandria database"}, "ground_state": {"method": "r²SCAN", "program": "dft", "energy_above_hull_meV_per_atom": 41, "magnetic_order": "none"}, "notes_on_the_results": {"notes": ["Its energy isn't settled. The crystal itself has a lower form, into which the defect lets it relax. With the atom put back, the supercell of 56 atoms relaxes to 26 meV per atom under the crystal, or 1.48 eV in all. There O has moved furthest, by 0.42 Å, and to within 0.1 Å the space group is Cmc2_1. In a supercell of 56 atoms that repeats every 9.4 Å, the calculation gave 6.08 eV for the vacancy, against fcc Sr (space group Fm-3m, ferromagnetic in r²SCAN, unlike the real metal; the moments lower that metal by about 8 meV per Sr atom). The vacancy is set against the supercell relaxed without it, which lies 1.48 eV under the undistorted crystal. A lone vacancy's energy in this crystal may be very different, so nothing here counts as a value. A learned potential (PET-OMat) finds the crystal itself ready to distort, as DFT does, so DFT started from the undistorted crystal. Other minima weren't looked for, and one may be lower.", "The remaining notes are on the crystal's structure and ground state.", "By the formula's charges, its Bi has a partly filled s shell, so in the real crystal those ions may split into two valences and open a gap. In our tests BaBiO₃, SrBiO₃ and BiO₂ were metals with one Bi site, but had gaps in lower forms with two."]}, "run_times": {"this_property": ["The learned potential PET-OMat, relaxations of a supercell with a vacancy (55 atoms, 1 defect position): 32 s on 16 vCPUs (Intel Xeon).", "r²SCAN relaxation in a fixed cell, 2 runs (3×3×3 k-mesh): 47 s (56 atoms, 8 steps) and 77 s (55 atoms, 11 steps) on 16 vCPUs (AMD EPYC).", "r²SCAN single point, 2 runs (14 atoms): 12 s (108 k-points) and 21 s (600 k-points) on 4 vCPUs.", "r²SCAN single point, 2 runs (150 k-points): 1.9 min (56 atoms) and 1.9 min (55 atoms) on 16 vCPUs (AMD EPYC).", "Together these used 1.8 vCPU-hours.", "Its runs, timed or not, include those on the perfect crystal, but not any shared ones behind its element's energy."]}}